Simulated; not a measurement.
{"formula": "Mg4Ag2In5", "space_group": "P2/m", "property": "surface energy and work function", "of": {"face": "(1 0 0)", "termination": "half a plane of In, with In at 0.33 Å and Mg at 2.10 Å beneath it as cut"}, "method": {"name": "r²SCAN on a slab", "program": "dft", "known_error": "In our r²SCAN tests, work functions were 0.2 eV too low on average and up to 0.7 (37 faces of 16 crystals), and five elements' mean surface energies within 21% of measurement; compounds' are untested."}, "notes": ["The surface stress is rough: in our test on one face of a metal, it went from 0.8 to 1.9 N/m with the mesh and the thickness.", "The cut leaves half of one plane on each side, and a face that ends in a whole plane can have very different values.", "The cut breaks 19.4 Mg–In (3.06 to 3.10 Å) and 16.1 In–In (3.09 to 3.49 Å) bonds per nm², for the two new faces together.", "The slab is bare and stoichiometric. A learned potential (PET-OMat) chose its cut and starting positions, from which r²SCAN relaxed it. A reconstruction may have been missed, and no other thickness was tried."], "structure": {"cell": {"a": 7.763, "b": 3.23, "c": 9.59, "beta": 92.75}, "sites": [["Mg", "2m", 0.2714, 0, 0.577], ["Mg", "2m", 0.2986, 0, 0.1348], ["Ag", "2n", 0.4179, 0.5, 0.3655], ["In", "1b", 0, 0.5, 0], ["In", "2n", 0.043, 0.5, 0.329], ["In", "2n", 0.352, 0.5, 0.8615]], "relaxed_in": "r²SCAN", "starting_structure": "a calculated one from the Alexandria database", "slab": {"atoms": 44, "thickness_A": 15.5, "surface_cell": {"a": 3.23, "b": 19.18, "gamma": 90.0}}}, "values": {"surface_energy_J_per_m2": 0.59, "work_function_eV": 4.19, "tensile_surface_stress_averaged_over_directions_N_per_m": 1.3, "outer_atoms_move_out_from_slab_middle_A": {"In": 0.18}}, "ground_state": {"method": "r²SCAN", "program": "dft", "energy_above_hull_meV_per_atom": 0, "magnetic_order": "none"}, "notes_on_the_results": {"notes": ["Another cut of this face gives 0.58 J/m², as the mean of its two sides.", "Another cut of this face gives 0.6 J/m², as the mean of its two sides."]}, "run_times": {"this_property": ["The learned potential PET-OMat, first guess at the structure, which DFT may not use (11 atoms): 10 s on 4 vCPUs (Intel Xeon).", "The learned potential PET-OMat, screening and relaxations of candidate slabs, 3 runs (at most 112 atoms): from 43 s (1 face) to 6.0 min (15 faces) on 16 vCPUs, summing to 8.1 min.", "r²SCAN relaxation in a fixed cell, 8 runs (cell with vacuum): from 24 s (22 atoms, 60 k-points, 4 steps) to 1.8 min (44 atoms, 24 k-points, 4 steps) on 16 vCPUs (AMD EPYC), summing to 6.9 min.", "r²SCAN single point, 13 runs: from 18 s (11 atoms, 833 k-points) to 98 s (22 atoms, 119 k-points, cell with vacuum) on 16 vCPUs, summing to 9.4 min.", "Together these used 6.5 vCPU-hours.", "These runs were for 8 cuts of its faces together."]}}